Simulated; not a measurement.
{"material": "amorphous SiO₂/largely crystalline HfO₂ with an oxide layer of 50% Ge and 50% La", "family": "dipole layers between amorphous silica and largely crystalline hafnia", "design": {"dopant": "Ge", "codopant": "La", "share": 50}, "added_cations_1e14_per_cm2": {"Ge": 3.63, "La": 3.63}, "method": "Learned potentials made this structure. NEP89 quenched the two films, and PET-MAD relaxed them, and then, with every mass set to 25 u, melted the middle of the stack at 5000 K, held it at 3200 K for 4.5 ps, cooled it to 1400 K in 9 ps and then to 100 K, and relaxed it. r²SCAN at 500 eV (PAW, Γ point, dipole correction) then relaxed it for up to 12 steps, towards 0.12 eV/Å. Atoms tagged 0 stayed where the potentials put them, and those tagged 2 moved as one body. The undoped stacks' and crystalline oxides' values were calculated beforehand in the DFT code, with the same PAW files. A threshold shift is the vacuum step of a blank, which is the same stack with a layer of HfO₂, less this stack's.", "check_against_measurements": "This method missed its check: for six elements, differences between mean shifts were 0.32 V off, where 0.25 was allowed and predicting no change gives 0.44. That supports a large change's direction, and not its size. The other quantities are unchecked. No measured shift was compared for Ge.", "limits": "There is no silicon channel, gate metal or fixed charge, and the layer was put at the interface by hand. The potentials have no explicit long-range electrostatics. PET-MAD's energies favour large dipoles more than r²SCAN's do, so it probably exaggerates differences between layers. The slab's free faces can set its gap. The melt's height is fixed by an assumed volume for each oxide, which the added thickness mostly repeats.", "note": "This is one small glass. Its step scatters from glass to glass by 0.6 to 1.2 V, depending on the layer, so only the mean of many is a prediction. A state's shares are as the DFT code divides it among the atoms, and another division would give other shares.", "zero_of_the_shifts": "The blank only adds HfO₂ to HfO₂, which should shift nothing, yet its vacuum step lies 0.26 ± 0.05 V from that of the stack with no layer, for an unknown cause. So the zero of these shifts is unsure by about that much, and those from the blank were mostly more negative than the measured ones.", "threshold_shift_of_all_cells_V": {"mean": -0.325, "standard_error": 0.071, "cells": 128, "mean_from_the_stack_with_no_layer": -0.06}, "r2SCAN": {"vacuum_step_hafnia_less_silica_eV": -0.672, "slab_gap_eV": 4.421, "highest_filled_state_shares": {"O": 0.95, "Si": 0.0, "Hf": 0.05, "La": 0.0, "Ge": 0.0}, "lowest_empty_state_shares": {"O": 0.56, "Si": 0.04, "Hf": 0.08, "La": 0.16, "Ge": 0.16}, "threshold_shift_V": -0.745, "largest_force_left_eV_per_angstrom": 0.089, "dopants": {"Ge": {"effective_coordination_number": 4.18, "oxygen_bond_angstrom": 1.763, "share_of_its_oxygens_on_Si": 0.4, "share_of_its_oxygens_on_Hf": 0.47}, "La": {"effective_coordination_number": 5.63, "oxygen_bond_angstrom": 2.45, "share_of_its_oxygens_on_Si": 0.57, "share_of_its_oxygens_on_Hf": 0.43}}, "Si_O_Si_bridges": 42, "oxygens_on_one_Si": 13, "O_O_bonds": 0}, "structure_from_the_learned_potentials": {"cell_angstrom": [10.5, 10.5, 29.0], "elements": "O O O O O O Si O O O O O Si Si O O Si O O Si O O Si Si O O O Si O Si Si O O O O O Si O O O Si O O Si Si Si O Si Si Si Si Si O O Si Si O O O O O Si O O Si O O O O O O O Hf O Hf Hf O Hf Hf Hf O Hf O O O O O O O Hf Hf O Hf Hf O O O O Hf O O O Hf O O O O Hf O O O O O Hf O O O Hf Hf Hf O Hf O O O Hf Hf O O O O O O O O O O Hf Hf O O O Hf O O O O La Ge O O O O La O O O La O Ge O Ge O O Ge La", "tags": "1101110100001111010000111111010101100110101000101111100111111001100000012111212122221221212121112122112121121112211121111222212211221222212111221111111111111111111111", "positions_angstrom": [[8.612, 4.228, 11.111], [4.653, 1.195, 10.263], [5.738, 10.232, 6.143], [8.824, 0.577, 16.401], [3.725, 3.536, 10.744], [2.274, 0.164, 12.912], [6.43, 6.566, 7.372], [2.082, 5.624, 10.896], [1.25, 0.537, 7.256], [0.655, 1.933, 5.136], [3.642, 8.702, 6.582], [6.142, 5.999, 8.893], [5.656, 5.554, 15.04], [5.164, 6.823, 9.891], [10.081, 1.325, 8.981], [4.317, 9.35, 11.515], [0.728, 7.141, 7.772], [2.228, 1.894, 9.298], [9.621, 7.134, 5.226], [8.644, 1.46, 8.111], [10.139, 5.967, 7.53], [3.02, 0.403, 5.463], [3.376, 4.928, 11.489], [8.374, 0.129, 12.338], [5.827, 8.417, 13.339], [6.951, 10.098, 11.783], [6.956, 1.759, 18.385], [4.837, 2.459, 11.21], [0.461, 9.756, 5.031], [5.83, 8.946, 11.79], [0.999, 1.764, 8.293], [4.589, 5.961, 11.135], [2.16, 6.698, 7.12], [0.834, 7.325, 9.359], [6.271, 3.144, 11.095], [4.944, 6.432, 6.657], [1.363, 0.512, 5.64], [7.87, 2.387, 9.22], [8.401, 10.315, 14.006], [7.773, 0.113, 7.885], [3.351, 0.658, 9.472], [8.379, 9.39, 5.714], [1.77, 1.465, 16.738], [7.14, 9.61, 6.771], [4.124, 10.233, 6.521], [3.674, 7.267, 7.292], [0.0, 9.999, 18.376], [10.28, 2.947, 6.121], [1.062, 6.889, 10.891], [9.68, 0.174, 15.066], [2.734, 9.368, 11.984], [7.819, 2.859, 10.791], [0.435, 3.612, 12.124], [0.056, 8.493, 7.177], [9.87, 8.713, 5.724], [4.461, 7.876, 14.125], [8.376, 1.739, 11.875], [9.752, 10.111, 11.785], [4.604, 2.032, 12.778], [0.306, 9.526, 15.57], [9.278, 4.895, 13.676], [9.252, 5.818, 6.174], [8.962, 2.128, 6.659], [6.149, 7.905, 10.599], [9.821, 4.746, 12.102], [9.746, 4.379, 5.53], [3.961, 7.389, 8.887], [6.796, 8.162, 7.435], [7.65, 5.815, 6.579], [4.055, 0.388, 8.014], [0.745, 3.134, 7.436], [2.41, 10.212, 10.391], [5.196, 6.702, 22.439], [8.684, 4.304, 20.126], [5.255, 0.5, 18.452], [8.578, 5.738, 18.56], [5.196, 2.818, 23.912], [6.93, 8.373, 19.821], [3.446, 4.114, 23.542], [1.68, 0.534, 18.693], [1.696, 2.819, 23.915], [6.947, 9.365, 23.54], [10.446, 0.335, 22.154], [6.946, 2.864, 21.958], [9.647, 7.628, 17.943], [5.199, 8.07, 23.91], [5.196, 0.01, 23.964], [5.195, 4.313, 20.102], [3.444, 2.863, 21.958], [1.882, 5.694, 18.258], [3.446, 9.364, 23.54], [8.65, 9.558, 20.074], [6.944, 4.114, 23.542], [10.472, 3.367, 19.914], [1.443, 7.07, 16.718], [3.576, 4.348, 18.061], [3.446, 0.336, 22.15], [8.683, 1.75, 20.329], [8.694, 6.7, 22.44], [10.45, 8.115, 21.954], [5.179, 9.5, 19.88], [5.225, 0.362, 16.417], [10.446, 9.362, 23.541], [1.723, 1.778, 20.271], [3.447, 5.587, 22.153], [1.694, 9.511, 20.152], [5.167, 1.724, 20.285], [1.696, 6.7, 22.438], [3.625, 1.949, 18.258], [5.27, 7.005, 20.312], [3.288, 9.871, 18.202], [8.697, 8.069, 23.911], [8.696, 0.011, 23.969], [6.963, 3.129, 19.869], [10.444, 4.927, 18.461], [3.217, 4.448, 13.05], [10.447, 2.862, 21.96], [8.682, 0.553, 18.636], [10.403, 8.443, 19.823], [3.555, 3.186, 19.93], [3.598, 2.531, 15.286], [5.197, 1.451, 22.44], [3.447, 8.114, 21.955], [1.696, 5.26, 23.965], [5.196, 5.26, 23.967], [5.285, 5.737, 18.547], [1.696, 1.45, 22.442], [8.698, 2.82, 23.915], [6.898, 7.075, 18.258], [1.839, 4.296, 19.93], [8.692, 5.26, 23.968], [6.945, 5.586, 22.152], [1.491, 6.994, 19.982], [6.95, 8.115, 21.954], [1.696, 8.069, 23.909], [6.949, 0.338, 22.152], [1.697, 0.01, 23.968], [3.411, 8.395, 19.784], [10.445, 4.114, 23.544], [7.02, 9.753, 18.157], [6.977, 4.512, 18.358], [8.717, 6.988, 20.257], [8.698, 1.452, 22.443], [10.444, 5.587, 22.154], [4.52, 6.288, 14.143], [5.775, 4.059, 14.4], [10.238, 6.25, 11.6], [0.687, 1.386, 11.783], [4.278, 3.334, 13.894], [5.255, 5.592, 16.546], [8.86, 5.045, 16.416], [1.648, 4.168, 16.591], [9.349, 7.513, 15.131], [10.188, 3.036, 16.189], [7.011, 6.404, 14.727], [10.247, 2.113, 18.351], [3.134, 8.533, 13.543], [6.771, 9.297, 15.872], [3.556, 6.923, 18.427], [0.008, 7.94, 16.41], [1.669, 8.157, 11.649], [8.662, 5.919, 14.943], [4.609, 8.506, 15.594], [10.466, 1.404, 14.401], [2.907, 2.964, 16.884], [3.033, 10.384, 15.323]]}, "structure_after_r2SCAN": {"cell_angstrom": [10.5, 10.5, 29.0], "elements": "O O O O O O Si O O O O O Si Si O O Si O O Si O O Si Si O O O Si O Si Si O O O O O Si O O O Si O O Si Si Si O Si Si Si Si Si O O Si Si O O O O O Si O O Si O O O O O O O Hf O Hf Hf O Hf Hf Hf O Hf O O O O O O O Hf Hf O Hf Hf O O O O Hf O O O Hf O O O O Hf O O O O O Hf O O O Hf Hf Hf O Hf O O O Hf Hf O O O O O O O O O O Hf Hf O O O Hf O O O O La Ge O O O O La O O O La O Ge O Ge O O Ge La", "tags": "1101110100001111010000111111010101100110101000101111100111111001100000012111212122221221212121112122112121121112211121111222212211221222212111221111111111111111111111", "positions_angstrom": [[8.618, 4.358, 10.976], [4.649, 1.281, 10.216], [5.738, 10.232, 6.143], [8.848, 0.987, 16.164], [3.707, 3.641, 10.647], [2.322, 0.332, 12.8], [6.43, 6.566, 7.372], [2.098, 5.752, 10.821], [1.25, 0.537, 7.256], [0.655, 1.933, 5.136], [3.642, 8.702, 6.582], [6.142, 5.999, 8.893], [5.774, 5.774, 14.735], [5.189, 6.866, 9.878], [10.081, 1.325, 8.974], [4.309, 9.403, 11.382], [0.728, 7.141, 7.772], [2.241, 1.941, 9.265], [9.621, 7.134, 5.226], [8.644, 1.46, 8.111], [10.139, 5.967, 7.53], [3.02, 0.403, 5.463], [3.368, 5.025, 11.416], [8.35, 0.267, 12.177], [5.842, 8.691, 13.264], [6.946, 10.243, 11.572], [6.963, 2.213, 18.081], [4.846, 2.586, 11.096], [0.461, 9.756, 5.031], [5.841, 9.08, 11.675], [0.999, 1.764, 8.293], [4.618, 6.021, 11.12], [2.16, 6.698, 7.12], [0.833, 7.422, 9.335], [6.262, 3.298, 10.93], [4.944, 6.432, 6.657], [1.363, 0.512, 5.64], [7.875, 2.458, 9.137], [8.356, 10.502, 13.848], [7.773, 0.113, 7.885], [3.355, 0.702, 9.449], [8.379, 9.39, 5.714], [1.743, 1.84, 16.452], [7.14, 9.61, 6.771], [4.124, 10.233, 6.521], [3.674, 7.267, 7.292], [0.002, 10.433, 18.111], [10.28, 2.947, 6.121], [1.076, 7.008, 10.866], [9.637, 0.478, 14.836], [2.744, 9.483, 11.932], [7.814, 2.991, 10.684], [0.487, 3.736, 11.902], [0.056, 8.493, 7.177], [9.87, 8.713, 5.724], [4.499, 8.078, 14.038], [8.357, 1.884, 11.769], [9.724, 10.227, 11.645], [4.687, 2.176, 12.673], [0.26, 9.85, 15.314], [9.35, 4.937, 13.548], [9.252, 5.818, 6.174], [8.962, 2.128, 6.659], [6.178, 7.966, 10.552], [9.853, 4.836, 11.95], [9.746, 4.379, 5.53], [3.961, 7.389, 8.887], [6.796, 8.162, 7.435], [7.65, 5.815, 6.579], [4.055, 0.388, 8.014], [0.745, 3.134, 7.436], [2.39, 10.255, 10.328], [5.206, 7.177, 22.14], [8.715, 4.76, 19.849], [5.306, 0.943, 18.158], [8.612, 6.172, 18.276], [5.205, 3.293, 23.613], [6.941, 8.814, 19.533], [3.456, 4.589, 23.243], [1.672, 0.964, 18.431], [1.706, 3.294, 23.616], [6.957, 9.84, 23.241], [10.456, 0.81, 21.855], [6.956, 3.34, 21.659], [9.625, 8.062, 17.586], [5.208, 8.546, 23.611], [5.206, 0.486, 23.665], [5.198, 4.77, 19.796], [3.454, 3.339, 21.658], [1.925, 6.089, 17.937], [3.456, 9.84, 23.241], [8.677, 10.009, 19.815], [6.954, 4.59, 23.243], [10.505, 3.84, 19.619], [1.5, 7.457, 16.413], [3.602, 4.734, 17.732], [3.456, 0.812, 21.851], [8.682, 2.214, 20.039], [8.704, 7.176, 22.141], [10.459, 8.59, 21.655], [5.158, 9.944, 19.544], [5.272, 0.605, 16.164], [10.456, 9.837, 23.242], [1.727, 2.245, 19.982], [3.457, 6.062, 21.854], [1.708, 9.972, 19.889], [5.194, 2.18, 19.994], [1.705, 7.176, 22.139], [3.611, 2.319, 17.993], [5.305, 7.46, 20.002], [3.217, 10.237, 17.851], [8.706, 8.545, 23.612], [8.705, 0.486, 23.67], [6.985, 3.58, 19.581], [10.486, 5.42, 18.215], [3.224, 4.558, 12.974], [10.457, 3.337, 21.661], [8.708, 1.002, 18.375], [10.414, 8.892, 19.527], [3.58, 3.619, 19.632], [3.753, 2.787, 15.176], [5.207, 1.926, 22.14], [3.457, 8.589, 21.656], [1.706, 5.735, 23.666], [5.205, 5.736, 23.668], [5.312, 6.16, 18.229], [1.706, 1.926, 22.143], [8.707, 3.295, 23.616], [6.902, 7.557, 17.901], [1.889, 4.756, 19.638], [8.702, 5.735, 23.669], [6.954, 6.062, 21.853], [1.519, 7.464, 19.653], [6.959, 8.59, 21.655], [1.705, 8.544, 23.61], [6.958, 0.814, 21.853], [1.707, 0.485, 23.668], [3.397, 8.817, 19.464], [10.455, 4.59, 23.245], [7.066, 10.209, 17.935], [7.014, 4.97, 18.111], [8.715, 7.455, 19.945], [8.708, 1.927, 22.144], [10.454, 6.062, 21.855], [4.582, 6.496, 13.903], [5.909, 4.272, 14.122], [10.24, 6.371, 11.545], [0.695, 1.485, 11.67], [4.392, 3.512, 13.748], [5.417, 5.852, 16.248], [8.883, 5.39, 16.192], [1.636, 4.532, 16.299], [9.492, 7.718, 14.737], [10.188, 3.35, 15.837], [7.11, 6.625, 14.347], [10.255, 2.565, 18.073], [3.162, 8.741, 13.499], [6.817, 9.434, 15.763], [3.585, 7.32, 18.127], [0.03, 8.244, 16.071], [1.682, 8.252, 11.652], [8.746, 6.151, 14.653], [4.676, 8.64, 15.525], [10.4, 1.675, 14.1], [2.888, 3.33, 16.621], [3.102, 10.594, 15.262]]}, "run_times": ["melt and quench of 2 cells with the learned potential PET-MAD, 64 runs (166 atoms): 2,904 to 7,029 s each on 4 vCPUs (AMD EPYC, Intel Xeon).", "r²SCAN relaxation, 128 runs (166 atoms): 100 to 1,535 s each on 16 vCPUs (AMD EPYC, Intel Xeon).", "HSE06 single point, 4 runs (166 atoms): 404 to 807 s each on 16 vCPUs (AMD EPYC, Intel Xeon)."]}